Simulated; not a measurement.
{"formula": "Ag2MgSiSe3S", "space_group": "Cm", "property": "point defect", "of": {"defect": "Mg vacancy"}, "method": {"name": "DD-RSH-CAM supercell at one k-point, with the atoms held where r²SCAN left them after a search in PBEsol, and corrected for its size", "program": "VASP 6.6.1, with our DFT code for the band gap and the permittivities, and pydefect 0.10.1 for the correction", "known_error": "This sort of defect wasn't checked systematically, but donors' levels deeper than 0.1 eV were 0.4 eV from measured ones on average, and anion vacancies' 0.2 eV."}, "notes": ["Charges from +2 to −2 were calculated, in a supercell of 48 atoms whose images lie 10.8 Å apart. There, at one mean-value k-point, away from Γ, VASP relaxed 29 defect structures with PBEsol, and then, with r²SCAN, the best at each charge that the defect held. A relaxation stops, often at its first step in the second functional, once it is predicted to gain under 4 meV more in the first or 8 meV in the second, and that gain is counted. One that runs out of steps may have up to 50 meV left. The size correction (after Kumagai and Oba) uses a static permittivity of 8.3 to 8.6 by axis.", "The remaining notes are on the crystal's structure and ground state.", "r²SCAN puts Cu's and Ag's filled d levels too high, so such a compound's gap is typically 0.6 to 1.1 eV too narrow, and can close."], "caution": "Some of these results are doubtful; see the notes after them.", "structure": {"cell": {"a": 7.998, "b": 8.095, "c": 7.183, "beta": 123.52}, "sites": [["Ag", "4b", 0, 0.2327, 0], ["Mg", "2a", 0.4898, 0, 0.482], ["Si", "2a", 1.0006, 0, 0.4858], ["Se", "2a", 0.6573, 0, 0.2548], ["Se", "4b", 0.1082, 0.2273, 0.7121], ["S", "2a", 0.1167, 0, 0.2787]], "relaxed_in": "r²SCAN", "starting_structure": "a calculated one from the Open Quantum Materials Database"}, "values": {"host_band_gap_eV": 2.43, "stable_charges": null, "transition_levels": [{"charges": "+2/0", "above_valence_band_eV": null, "below_conduction_band_eV": null}, {"charges": "0/-2", "above_valence_band_eV": null, "below_conduction_band_eV": null}]}, "ground_state": {"method": "r²SCAN", "program": "our DFT code", "energy_above_hull_meV_per_atom": 54, "magnetic_order": "none"}, "notes_on_the_results": {"notes": ["VASP then ran DD-RSH-CAM on three of the defect's structures and on the perfect cell, with the atoms held. Those are the states that were stable in r²SCAN or might become so, and the hybrid hasn't tested any other charge. The valence-band top is the perfect cell's highest level, moved by r²SCAN's step from its k-point to the true top, and the gap of 2.4 eV is DD-RSH-CAM's by our DFT code. DD-RSH-CAM's share of exact exchange falls from 100% at short range to 17% at long range, which is the inverse of the crystal's electronic permittivity, and is half way between at 0.4 Å.", "As the Fermi level rises through the gap, the defect's charge seems to go from +2 to 0, then −2. (+2/0) isn't settled, and came out 0.17 eV above the valence-band top and 2.25 eV below the conduction-band bottom. It takes more than one electron at once, and there the charge +1 lies at most 0.17 eV higher (which is what a free hole adds to the charge of 0), so the size of any negative U isn't known. (0/−2) isn't settled: at a charge of −1, no state was found that holds its hole, but with a calculated band mass of 0.86 free-electron masses that would be bound too tightly for a hydrogen-like model. Whatever that state's energy, the charges 0 and −2 cross 0.76 eV above the valence-band top and 1.67 eV below the conduction-band bottom. The charge of 0 may not be stable at all, since the state at a charge of −1 may lie lower.", "Counting from the valence-band top, the study from r²SCAN's energies, in HSE06's gap of 1.9 eV, has (0/−2) unsettled at 0.46 eV.", "At a charge of −2, its nearest S (at first 2.49 Å away) moves by under 0.05 Å on average, and its 3 nearest Se (at first 2.61 Å away) move about 0.15 Å inwards. At a charge of 0, its nearest S (at first 2.49 Å away) moves about 0.1 Å inwards, and its 3 nearest Se (at first 2.61 Å away) move by 0.1 to 0.6 Å inwards, and two Se have formed a bond of 2.42 Å. At a charge of +2, one Se atom nearby moves 3.2 Å, into the empty site, and then has 2 Se at 2.37 to 2.52 Å and 1 S at 2.78 Å.", "At a charge of +2, DD-RSH-CAM leaves a force of 0.7 eV/Å, net of any in the perfect cell, on an atom, so that state might gain up to some tenths of an eV by relaxing.", "At a charge of +2, +1 and 0 at least one starting structure didn't settle, or rearranged the whole cell, and is left out. At a charge of 0 or above, the vacancy's holes can bond the anions around it in many ways. So further starting structures brought those anions together, or moved one towards the empty site. The most promising new structures, if any, were also relaxed in r²SCAN, and count where it finds them clearly lower. A still lower one isn't ruled out. That near the valence-band top, and at so high a charge, (+2/0) may not lie in the gap at all, given the error of the correction for the cell's size.", "At a charge of +2 it has in effect become Se on Mg's site beside a vacancy of Se. No barrier to that change was calculated, so a plain vacancy may persist, with other levels. Only the nearest neighbours are listed, so longer bonds may be left out."]}, "run_times": {"this_property": ["Our DFT code, r²SCAN DFPT permittivity and Born charges with their ground state (8 atoms, 128 k-points, further k-points of its own for the field's response): 68 s on 16 vCPUs (AMD EPYC).", "Our DFT code, RPA@r²SCAN dielectric matrix at one q-point with its ground state (8 atoms, 4 k-points, 809 empty bands, 150 eV screening cutoff): 29 s on 16 vCPUs (AMD EPYC).", "Our DFT code, DD-RSH-CAM single point (8 atoms, 75 k-points): 77 s on 16 vCPUs (AMD EPYC).", "Our DFT code, DD-RSH-CAM's screened stand-in single point with band energies (8 atoms, 75 k-points, bands at 1 k-point): 1.7 min on 16 vCPUs (AMD EPYC).", "Our DFT code, r²SCAN single point (8 atoms, 60 k-points): 12 s on 4 vCPUs (AMD EPYC).", "Our DFT code, HSE06 single point with band energies (8 atoms, 75 k-points, bands at 1 k-point): 1.7 min on 16 vCPUs (AMD EPYC).", "Our DFT code, r²SCAN single point with band energies (8 atoms, 100 k-points, bands at 4 k-points): 18 s on 4 vCPUs (AMD EPYC).", "Our DFT code, r²SCAN DFPT Γ-point phonons, permittivity and Born charges with their ground state (8 atoms, 128 k-points, further k-points of its own for the field's response): 88 s on 16 vCPUs (AMD EPYC).", "pydefect, finite-size charge corrections, 24 runs: 2 to 4 s each on 4 vCPUs, summing to 71 s.", "Its runs, timed or not, include those on the perfect crystal, and the semilocal search for the defect's structures."]}}